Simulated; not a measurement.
{"formula": "Mg4(CN2)N2", "space_group": "Pnma", "property": "large polarons", "method": {"name": "r²SCAN, by Fröhlich's model and Feynman's solution of it, from the band masses, the Born charges and the vibrations at Γ", "program": "dft", "known_error": "In our tests on six simple semiconductors and halides, the electrons' coupling lay within 20% of the value that follows from measurements in five (listed by Devreese, arXiv:cond-mat/0004497) and was half of it in CuCl (whose measured phonon we took from memory), and holes, edges of d or f bands and compounds of Pb, Bi or Po weren't tested."}, "notes": ["The remaining notes are on the crystal's structure and ground state.", "The gap in r²SCAN is typically 20 to 30% too narrow, by our tests."], "caution": "Some of these results are doubtful; see the notes after them.", "structure": {"cell": {"a": 10.144, "b": 3.172, "c": 12.455}, "sites": [["Mg", "4c", 0.1062, 0.25, 0.0495], ["Mg", "4c", 0.1451, 0.25, 0.6376], ["Mg", "4c", 0.3641, 0.25, 0.3405], ["Mg", "4c", 0.3834, 0.25, 0.7377], ["C", "4c", 0.1186, 0.25, 0.4255], ["N", "4c", 0.0181, 0.25, 0.3697], ["N", "4c", 0.0193, 0.25, 0.8871], ["N", "4c", 0.2216, 0.25, 0.4768], ["N", "4c", 0.2438, 0.25, 0.2022]], "relaxed_in": "r²SCAN", "starting_structure": "a calculated one from the Alexandria database"}, "values": {"electron_frohlich_coupling": null, "electron_polaron_binding_meV": null, "electron_polaron_mass_m_e": null, "hole_frohlich_coupling": null, "hole_polaron_binding_meV": null, "hole_polaron_mass_m_e": null, "mean_longitudinal_polar_phonon_meV": null}, "ground_state": {"method": "r²SCAN", "program": "dft", "energy_above_hull_meV_per_atom": 77, "magnetic_order": "none"}, "notes_on_the_results": {"notes": ["A vibration at Γ is imaginary, at 86i cm⁻¹, so the crystal would distort. That vibration's kinetic energy is 75% N, 14% C and 11% Mg. The model can't be solved with that vibration. ε∞, which doesn't depend on the vibrations, is 4.31."]}, "run_times": {"this_property": ["r²SCAN DFPT Γ-point phonons, permittivity and Born charges with their ground state (36 atoms, 60 k-points, further k-points of its own for the field's response): 8 s on one H100 GPU.", "r²SCAN single point with band energies (36 atoms, 24 k-points, bands at 56 k-points): 16 s on 16 vCPUs (AMD EPYC).", "r²SCAN single point with band energies (36 atoms, 24 k-points, bands at 13 k-points): 3 s on one H100 GPU.", "r²SCAN single point with band energies (36 atoms, 24 k-points, bands at 6 k-points): 19 s on 4 vCPUs (Intel Xeon Platinum 8488C).", "Together these used 5.5 vCPU-minutes and 11 s of an H100."]}}